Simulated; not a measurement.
{"formula": "Ag2Au4Zn3", "space_group": "C2/m", "property": "electric field gradients and quadrupole couplings", "method": {"name": "r²SCAN", "program": "dft", "known_error": "These runs use's own PAW data, which differ from the ground state's."}, "notes": ["The gradients are for atoms at rest. Vzz is the tensor's principal value of largest size. A coupling is the size of eQVzz/h, for the isotope's tabulated quadrupole moment Q (Stone, IAEA, INDC(NDS)-0833, 2021). A site's number counts its element's sites in the structure's order.", "Spin–orbit coupling is left out, which can move the gradients at and beside Au. In our tests it moved some heavy elements' by next to nothing, and Bi's in Bi₂Se₃ by over half."], "caution": "Some of these results are doubtful; see the notes after them.", "structure": {"cell": {"a": 9.189, "b": 4.186, "c": 8.345, "beta": 114.26}, "sites": [["Ag", "4i", 0.3271, 0, 0.772], ["Au", "4i", 0.0247, 0, 0.3414], ["Au", "4i", 0.3281, 0, 0.1189], ["Zn", "2a", 0, 0, 0], ["Zn", "4i", 0.3424, 0, 0.4458]], "relaxed_in": "r²SCAN", "starting_structure": "a calculated one from the Alexandria database"}, "values": {"sites": {"Ag": {"Vzz_1e21_V_per_m2": 5.72, "asymmetry": 0.58}, "Au1": {"Vzz_1e21_V_per_m2": 3.89, "asymmetry": 0.08, "Vzz_axis": "at 33° to its shortest bond (to Zn)", "isotope": "197Au", "quadrupole_coupling_size_MHz": 51.5, "highest_NQR_line_MHz": 25.8}, "Au2": {"Vzz_1e21_V_per_m2": 6.82, "asymmetry": 0.57, "Vzz_axis": "at 51° to its shortest bond (to Zn)", "isotope": "197Au", "quadrupole_coupling_size_MHz": 90.3, "highest_NQR_line_MHz": 47.5}, "Zn1": {"Vzz_1e21_V_per_m2": 2.41, "asymmetry": 0.19, "isotope": "67Zn", "quadrupole_coupling_size_MHz": 7.11, "highest_NQR_line_MHz": 2.12}, "Zn2": {"Vzz_1e21_V_per_m2": -1.09, "asymmetry": 0.6, "isotope": "67Zn", "quadrupole_coupling_size_MHz": 3.23, "highest_NQR_line_MHz": 0.912}}}, "ground_state": {"method": "r²SCAN", "program": "dft", "energy_above_hull_meV_per_atom": 29, "magnetic_order": "none"}, "notes_on_the_results": {"notes": ["At Au1, a coarser mesh of k-points changes the gradient by 13%.", "At Au2, a coarser mesh of k-points changes the gradient by 8%.", "By Löwdin's projections in the DFT code, Au1's d orbitals hold 9.78 electrons, and dxy + dx²−y² − (dxz + dyz)/2 − dz² is 0.00, with z along the axis of Vzz; Au2's d orbitals hold 9.78 electrons, and dxy + dx²−y² − (dxz + dyz)/2 − dz² is −0.01, with z along the axis of Vzz. These counts move charge from anions to cations, so they compare only between sites with like neighbours, and to about 0.03 electron. A positive imbalance makes Vzz more positive, but uneven p orbitals, which aren't counted, often outweigh it.", "The gradient at Au1 and Au2 is less sure than the known error says. Those of linear gold(I) were 11 to 38% too small, and those of square-planar gold(III) up to 1.9 mm/s off, most of all where the measured one is near zero.", "At Ag, Zn1 and Zn2, a coarser mesh of k-points may change the gradient by up to a quarter, or by 0.04 × 10²¹ V/m² where it is small."]}, "run_times": {"this_property": ["r²SCAN single point with electric field gradients (9 atoms, 2,880 k-points): 79 s on 16 vCPUs (Intel Xeon).", "r²SCAN single point with electric field gradients on a coarser k-mesh as a check (9 atoms, 1,344 k-points): 52 s on 4 vCPUs (Intel Xeon).", "r²SCAN single point (9 atoms, 675 k-points): 21 s on 16 vCPUs (AMD EPYC).", "Together these used 30 vCPU-minutes."]}}